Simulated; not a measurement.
{"formula": "Zr4PdAs", "space_group": "P4/mcc", "property": "plasma frequency and Fermi velocity", "method": {"name": "r²SCAN", "program": "The DFT code and BoltzTraP2 26.3.1", "known_error": "In our tests on 28 metals, its plasma frequencies missed the measured ones by 13% in the median and were mostly too high, most of all in the magnets Fe and FeSn, at 1.7 and 2.6 times the measured."}, "notes": ["BoltzTraP2 interpolated the bands from 1440 irreducible k-points. The sums over the Fermi surface are at 300 K, without spin–orbit coupling. The plasma frequency is Drude's, unscreened. All electrons are taken to have one mean free path λ, which isn't calculated. Correlations that make electrons heavier are left out."], "values": {"plasma_frequency_eV": 2.83, "rms_fermi_velocity_1e5_m_per_s": 2.66, "resistivity_times_mean_free_path_1e-16_ohm_m2": 18.3, "lowest_plasma_frequency_eV": 2.63, "highest_plasma_frequency_eV": 3.19, "resistivity_times_mean_free_path_along_best_axis_1e-16_ohm_m2": 17.4, "resistivity_times_mean_free_path_along_worst_axis_1e-16_ohm_m2": 18.8}, "structure": {"cell": {"a": 6.608, "c": 5.512}, "sites": [["Zr", "8m", 0.1571, 0.3443, 0], ["Pd", "2a", 0, 0, 0.25], ["As", "2c", 0.5, 0.5, 0.25]], "relaxed_in": "r²SCAN", "starting_structure": "a calculated one from the Alexandria database"}, "ground_state": {"method": "r²SCAN", "program": "dft", "energy_above_hull_meV_per_atom": 67, "magnetic_order": "none"}, "notes_on_the_results": {"notes": ["The plasma frequency is 2.63 eV in the ab plane and 3.19 along c, with a root mean square of 2.83. On their own k-mesh, these sums have 0.87 states per eV and atom at the Fermi level.", "The resistivity times λ is 18.8 × 10⁻¹⁶ Ω m² in the ab plane and 17.4 along c, with a harmonic mean of 18.3."]}, "run_times": {"this_property": ["r²SCAN single point with band energies (12 atoms, 180 k-points, bands at 42 k-points): 16 s on 4 vCPUs (AMD EPYC).", "r²SCAN single point with band energies, 9 runs (12 atoms, 180 k-points): from 10 s (bands at 96 k-points) to 27 s (bands at 564 k-points) on 16 vCPUs, summing to 2.8 min.", "BoltzTraP2, band interpolation and Boltzmann transport, 5 runs (12 atoms): from 2 s (7 bands, 42 irreducible k-points) to 15 s (9 bands, 1,440 irreducible k-points) on 4 vCPUs (Intel Xeon), summing to 27 s.", "Together these used 47 vCPU-minutes."]}}